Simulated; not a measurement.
{"formula": "Mg2CuZn", "space_group": "Cmcm", "property": "relaxed structure and formation energy", "method": {"name": "r²SCAN", "program": "dft", "known_error": "On alloys and other crystals with few anions or none in our tests, it missed measured formation enthalpies by 0.05 eV per atom and volumes by 1.5% on average. Its competing phases and elements may have used any of our builds. Put on one zero, their energies agreed within 0.13 meV per atom in nine of ten, but about one magnetic run in fifty ended in another state."}, "notes": ["A learned potential took the relaxation's first steps, and DFT finished it. No distortion of lower symmetry was looked for, except any that an order of spins or orbitals brings, so the crystal may be unstable against one.", "The hull is built from a list of measured and predicted phases of these elements, in the same method. Most of those were relaxed by a learned potential and then loosely by DFT, which in a few left the potential's cell as it was.", "In our tests the cohesive energies of 22 transition metals missed by 0.4 eV per atom on average, and a compound carries its elements' errors in proportion.", "The states at the Fermi level are averaged over about 0.1 eV.", "The formation energy is relative to hcp Mg, fcc Cu and hcp Zn.", "Our list of phases has no other structure of this formula, so none was compared."], "structure": {"cell": {"a": 8.124, "b": 6.636, "c": 4.902}, "sites": [["Mg", "8g", 0.1844, 0.3487, 0.25], ["Cu", "4c", 0, 0.6758, 0.25], ["Zn", "4a", 0, 0, 0]], "relaxed_in": "r²SCAN", "before_relaxation": {"source": "a calculated one from the Alexandria database", "space_group": "Cmcm", "cell": {"a": 8.107, "b": 6.703, "c": 5.015}, "sites": [["Mg", "8g", 0.1852, 0.3477, 0.25], ["Cu", "4c", 0, 0.6747, 0.25], ["Zn", "4a", 0, 0, 0]]}}, "values": {"formation_energy_eV_per_atom": -0.133, "energy_above_hull_meV_per_atom": 23, "cohesive_energy_eV_per_atom": 2.33, "band_gap_eV": 0.0, "states_at_fermi_level_per_eV_per_atom": 0.23, "unenhanced_sommerfeld_coefficient_mJ_per_K2_per_mol_of_atoms": 0.55, "density_g_per_cm3": 4.46, "volume_Å3_per_atom": 16.52, "magnetic_order": "none", "dimensions_of_bonding": 3, "is_polar": false, "nearest_neighbours_Å": {"Zn–Zn": 2.45, "Cu–Zn": 2.48, "Mg–Cu": 2.64}, "neighbours": {"Mg": "4 Cu (1 at 2.64, 1 at 2.81 and 2 at 2.88 Å), 5 Mg (2 at 2.98, 1 at 3.00 and 2 at 3.17 Å) and 4 Zn (2 at 3.01 and 2 at 3.02 Å)", "Cu": "2 Zn at 2.48 Å and 8 Mg (2 at 2.64, 2 at 2.81 and 4 at 2.88 Å)", "Zn": "2 Zn at 2.45 Å, 2 Cu at 2.48 Å and 8 Mg (4 at 3.01 and 4 at 3.02 Å) [icosahedron]"}, "shortest_distances_of_other_pairs_Å": {"Cu–Cu": 3.38}, "lowest_mixture_of_other_formulas": [{"formula": "MgCuZn", "space_group": "Imma", "share_of_atoms": 0.75, "formation_energy_eV_per_atom": -0.208, "structure_is_from": "the Materials Project"}, {"formula": "Mg", "share_of_atoms": 0.25}], "energy_above_that_mixture_meV_per_atom": 23}, "notes_on_the_results": {"notes": ["The relaxed crystal is itself among the listed phases, one from Alexandria.", "No lower state came from starting with parallel spins."]}, "run_times": {"relaxation_and_ground_state": ["The learned potential PET-MAD, first guess at the structure, which DFT may not use (8 atoms): 14 s on 4 vCPUs (AMD EPYC).", "r²SCAN single point, 5 runs (8 atoms): from 7 s (240 k-points, light settings) to 17 s (240 k-points, spin-polarised, light settings) on 4 vCPUs, summing to 60 s.", "r²SCAN relaxation (8 atoms, 288 k-points, 6 steps): 8 s on 4 vCPUs (AMD EPYC 9R45).", "r²SCAN single point with band energies (8 atoms, 336 k-points, bands at 275 k-points): 15 s on 4 vCPUs (Intel Xeon 6975P-C).", "Together these used 6.5 vCPU-minutes."]}}